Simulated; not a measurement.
{"formula": "CrTiTe4", "space_group": "P2/m", "property": "plasma frequency and Fermi velocity", "method": {"name": "r²SCAN+rVV10", "program": "Our DFT code and BoltzTraP2 26.3.1", "known_error": "In our tests on 28 metals, its plasma frequencies missed the measured ones by 13% in the median and were mostly too high, most of all in the magnets Fe and FeSn, at 1.7 and 2.6 times the measured."}, "notes": ["BoltzTraP2 interpolated the bands from 3669 irreducible k-points. The sums over the Fermi surface are at 300 K, without spin–orbit coupling. The plasma frequency is Drude's, unscreened. All electrons are taken to have one mean free path λ, which isn't calculated. Correlations that make electrons heavier are left out.", "These are the figures of the magnetic order that is given, and can change much with that order.", "The remaining notes are on the crystal's structure and ground state.", "r²SCAN+rVV10 can give a metal moments that are too large, or that the real one lacks, and can choose the wrong order."], "values": {"plasma_frequency_eV": 2.59, "rms_fermi_velocity_1e5_m_per_s": 4.54, "resistivity_times_mean_free_path_1e-16_ohm_m2": 35.4, "lowest_plasma_frequency_eV": 1.72, "highest_plasma_frequency_eV": 3.59, "resistivity_times_mean_free_path_along_best_axis_1e-16_ohm_m2": 19.8, "resistivity_times_mean_free_path_along_worst_axis_1e-16_ohm_m2": 80.4}, "structure": {"cell": {"a": 6.434, "b": 3.76, "c": 7.141, "beta": 107.63}, "sites": [["Cr", "1a", 0, 0, 0], ["Ti", "1e", 0.5, 0.5, 0], ["Te", "2m", 0.2465, 0, 0.7496], ["Te", "2n", 0.2438, 0.5, 0.2459]], "relaxed_in": "r²SCAN+rVV10", "starting_structure": "a calculated one from the Alexandria database"}, "ground_state": {"method": "r²SCAN+rVV10", "program": "our DFT code", "energy_above_hull_meV_per_atom": 23, "magnetic_order": "antiferromagnetic"}, "repeats": [{"of": "a sum over the Fermi surface", "report": ["Fermi surface at 300 K, on the structure that our DFT code relaxed, by BoltzTraP2 on VASP's bands in r²SCAN+rVV10 without spin–orbit coupling.", "The plasma frequency is 3.61 eV along b, 2.07 at 7° from a and 1.74 at 7° from the normal to the ab plane, with a root mean square of 2.60. The root-mean-square velocity is 4.57 × 10⁵ m/s. On its own k-mesh and at 300 K, this sum has 0.34 states per eV and atom at the Fermi level.", "With one mean free path for all electrons, the resistivity times that path is 19.8 × 10⁻¹⁶ Ω m² along b, 46.8 at 5° from a and 79.0 at 5° from the normal to the ab plane, with a harmonic mean of 35.5.", "Each run chooses its own uniform k-mesh, which here has 14,112 points, so part of any difference from another run may be the mesh's."], "run_times": {"this_calculation": ["BoltzTraP2, band interpolation and Boltzmann transport, 4 runs (12 atoms, 12 bands): from 3 s (72 irreducible k-points) to 10 s (1,312 irreducible k-points) on 4 vCPUs, summing to 21 s.", "BoltzTraP2, band interpolation and Boltzmann transport (12 atoms, 12 bands, 3,669 irreducible k-points): 33 s on 32 vCPUs (Intel Xeon)."]}}], "notes_on_the_results": {"notes": ["The plasma frequency is 3.59 eV along b, 2.08 at 7° from a and 1.72 at 7° from the normal to the ab plane, with a root mean square of 2.59. On their own k-mesh, these sums have 0.34 states per eV and atom at the Fermi level.", "The resistivity times λ is 19.8 × 10⁻¹⁶ Ω m² along b, 45.8 at 5° from a and 80.4 at 5° from the normal to the ab plane, with a harmonic mean of 35.4.", "The remaining notes are on the crystal's structure and ground state.", "Another structure of this formula, one from Alexandria in space group C2/m, lies 9 meV per atom below the crystal."]}, "run_times": {"this_property": ["Our DFT code, r²SCAN+rVV10 single point with band energies, 15 runs (12 atoms, 280 k-points, spin-polarised): from 40 s (bands at 72 k-points) to 2.2 min (bands at 656 k-points) on 16 vCPUs (AMD EPYC), summing to 23 min.", "BoltzTraP2, band interpolation and Boltzmann transport, 4 runs (12 atoms, 12 bands): from 3 s (72 irreducible k-points) to 11 s (1,312 irreducible k-points) on 4 vCPUs (AMD EPYC), summing to 23 s.", "BoltzTraP2, band interpolation and Boltzmann transport (12 atoms, 12 bands, 3,669 irreducible k-points): 38 s on 32 vCPUs (AMD EPYC).", "Together these used 6.5 vCPU-hours."]}}